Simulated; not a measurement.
{"formula": "YMg2Pt9", "space_group": "P4/mmm", "property": "Bader charges", "method": {"name": "r²SCAN, with Bader's analysis of the density", "program": "our DFT code", "known_error": "In our tests on over 100 crystals, our DFT code's and VASP's mean charges of an element differed by 0.01 e in the median, and by about 0.3 e at most, in perchlorates, where our DFT code's match a calculation with all the electrons."}, "notes": ["Sites are numbered by element in the order of the structure's list, and are given only where an element's atoms differ by 0.05 e or more.", "A Bader charge is not an oxidation state: in a salt it's usually smaller, and in an alloy it also counts how the atoms share the space.", "Our own script averages the atoms' charges, and gives any maximum of the density on a bond between two like atoms of a non-metal or metalloid to those atoms.", "Electrons between the atoms, as in an electride, count as an atom's unless the density has a maximum there.", "The values leave out spin–orbit coupling."], "values": {"mean_charges_e": {"Y": 1.79, "Mg": 1.66, "Pt": -0.57}, "charges_of_unlike_sites_e": {"Pt1": -0.65, "Pt2": -0.57, "Pt3": -0.51, "Pt4": -0.57}, "mean_basin_volumes_Å3": {"Y": 11.9, "Mg": 5.0, "Pt": 18.7}}, "structure": {"cell": {"a": 3.994, "c": 11.923}, "sites": [["Y", "1a", 0, 0, 0], ["Mg", "2g", 0, 0, 0.3397], ["Pt", "1c", 0.5, 0.5, 0], ["Pt", "2e", 0, 0.5, 0.5], ["Pt", "2h", 0.5, 0.5, 0.3381], ["Pt", "4i", 0, 0.5, 0.1777]], "relaxed_in": "r²SCAN", "starting_structure": "a calculated one from the Alexandria database"}, "ground_state": {"method": "r²SCAN", "program": "our DFT code", "energy_above_hull_meV_per_atom": 10, "magnetic_order": "none"}, "run_times": {"this_property": ["Our DFT code, r²SCAN single point with Bader charges (12 atoms, 486 k-points): 38 s on 4 vCPUs (AMD EPYC)."]}}